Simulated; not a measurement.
{"formula": "NdCoH6", "space_group": "R-3m", "property": "refractive index and optical absorption", "method": {"name": "r²SCAN by independent particles, moved to HSE06's gap, without excitons, local fields, phonons or spin–orbit coupling", "program": "our DFT code"}, "notes": ["The 4f electrons of Nd are held in the core, so every transition from or to them is missing, and the real crystal can absorb light below these onsets.", "The onsets share the error of HSE06's gap. In our tests on eight compounds of Cr, Fe, Co or Ni without moments, HSE06's gap was always wider than the measured one, by 0.5 to 2.3 eV, about as much as it lay above plain r²SCAN's.", "Coordinates of k are in the reciprocal axes of the conventional cell.", "The remaining notes are on the crystal's structure and ground state.", "Nd is calculated as trivalent, with its 4f electrons held in the core, so their moment and levels are left out. Its PAW file is pslibrary's, regenerated with an added f projector that was set by agreement with VASP.", "The gap in r²SCAN is usually too narrow, but the 4f levels that are left out, above all Pr's and Tb's, can really lie inside a wide gap, and make the real one narrower still."], "caution": "Some of these results are doubtful; see the notes after them.", "structure": {"cell": {"a": 4.439, "c": 11.259}, "sites": [["Nd", "3a", 0, 0, 0], ["Co", "3b", 0, 0, 0.5], ["H", "18h", 0.1688, 0.8312, 0.2399]], "relaxed_in": "r²SCAN", "starting_structure": "a calculated one from the Alexandria database"}, "values": {"refractive_index_at_long_wavelengths": 2.43, "electronic_permittivity": 5.9, "refractive_index_at_589_nm": 2.55, "refractive_index_at_589_nm_by_polarisation": {"across c": 2.53, "along c": 2.59}, "birefringence_at_long_wavelengths": 0.05, "birefringence_at_589_nm": 0.065, "abbe_number": 15, "onset_of_direct_absorption_at_1_per_μm_eV": 3.49, "onset_above_band_gap_eV": 0.77, "onset_of_direct_absorption_at_10_per_μm_eV": 3.84, "direct_absorption_at_589_nm_per_μm": 0, "efficiency_of_an_ideal_solar_cell_0.5_μm_thick_by_direct_absorption_percent": 1.0}, "ground_state": {"method": "r²SCAN", "program": "our DFT code", "energy_above_hull_meV_per_atom": 0, "magnetic_order_without_4f_moments": "none"}, "notes_on_the_results": {"notes": ["The shift to HSE06's gap, of 1.28 eV, is probably set by d or f levels. It would then be false for the other transitions, and this spectrum far from the real one.", "Every transition is moved up by 1.28 eV, which makes the least direct gap 3.49 eV, as in HSE06. The band gap in HSE06 is 2.73 eV, and without phonons nothing is absorbed between the two.", "The transition across r²SCAN's least direct gap, at a point near k = (0, 0.44, 0.89), is weak: its Kane energy 2|p|²/m is 0.08 eV, as a mean over polarisations (0.09 across c and 0.06 along c). The first transition at that point whose mean Kane energy is 1 eV or more lies 0.64 eV higher.", "Up to 10 eV, the mean ε₂, smoothed by 0.1 eV, has peaks of 6.5 at 4.5 eV, 7.2 at 6.2 eV and 7.7 at 7.1 eV.", "Sunlight (AM1.5G) offers 3.7 mA/cm² above the band gap of 2.73 eV, of which a film 500 nm thick on a mirror, with no reflection at its front, absorbs 0.4 by direct transitions. With only the radiative loss of a perfect absorber with that gap, a film's efficiency would be 1.0%. With so indirect a gap a real film also absorbs with a phonon's help, as silicon does, and could be far more efficient.", "If this gap lies between the filled and the empty d levels of Co, HSE06 may overstate it, since in pyrite it sets such levels over 1 eV farther apart than GW does (Zhang and Jiang, 2021, Front. Chem. 9, 747972). The onsets would then be too high, and the index too low."], "on_the_method": {"known_error": "In our test on pyrite, in which so large a shift was set by d levels, this method put the edge of absorption over 1 eV too high."}}, "run_times": {"this_property": ["Our DFT code, HSE06 single point with band energies (8 atoms, 5×5×5 k-mesh, bands at 5 k-points): 36 s on 16 vCPUs (Intel Xeon).", "Our DFT code, r²SCAN single point with independent-particle optics (8 atoms, 320 k-points, 45 bands, k·p interpolation between the k-points): 49 s on 4 vCPUs (Intel Xeon).", "Our DFT code, r²SCAN single point with independent-particle optics (8 atoms, 320 k-points, 1 k-point for the optics, 21 empty bands): 12 s on 4 vCPUs (Intel Xeon).", "Together these used 14 vCPU-minutes."]}}